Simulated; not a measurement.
{"formula": "Rb2NaNpSe4", "space_group": "P2/m", "property": "Bader charges", "method": {"name": "r²SCAN+rVV10, with Bader's analysis of the density", "program": "our DFT code", "known_error": "In our tests on over 100 crystals, our DFT code's and VASP's mean charges of an element differed by 0.01 e in the median, and by about 0.3 e at most, in perchlorates, where our DFT code's match a calculation with all the electrons."}, "notes": ["Sites are numbered by element in the order of the structure's list, and are given only where an element's atoms differ by 0.05 e or more.", "A Bader charge is not an oxidation state: in a salt it's usually smaller, and in an alloy it also counts how the atoms share the space.", "Our own script averages the atoms' charges, and gives any maximum of the density on a bond between two like atoms of a non-metal or metalloid to those atoms.", "The values leave out spin–orbit coupling.", "The remaining notes are on the crystal's structure and ground state.", "A partly filled 5f shell has several states in r²SCAN, and a calculation can end in one that is up to 0.1 eV per atom above the lowest, with another gap and another ranking of the magnetic orders.", "The ground state's moments on neptunium are the spins alone, without the orbital moments that spin–orbit coupling brings. The real moments on neptunium, and their order, may be quite different, or they may vanish.", "r²SCAN puts the filled 5f levels of neptunium too high and the empty ones too low, so the real gap may be much wider than r²SCAN's.", "With spin–orbit coupling a gap in r²SCAN+rVV10 is usually too narrow, so it needn't be nearer the real one than the gap without.", "r²SCAN+rVV10 can choose the wrong magnetic order, or give one to a crystal that really has none."], "structure": {"cell": {"a": 7.315, "b": 4.293, "c": 8.172, "beta": 107.29}, "sites": [["Rb", "1a", 0, 0, 0], ["Rb", "1e", 0.5, 0.5, 0], ["Na", "1f", 0, 0.5, 0.5], ["Np", "1g", 0.5, 0, 0.5], ["Se", "2m", 0.2649, 0, 0.694], ["Se", "2n", 0.2852, 0.5, 0.3045]], "relaxed_in": "r²SCAN+rVV10", "starting_structure": "a calculated one from the Alexandria database"}, "values": {"mean_charges_e": {"Rb": 0.79, "Na": 0.86, "Np": 1.89, "Se": -1.08}, "charges_of_unlike_sites_e": {"Se1": -1.03, "Se2": -1.13}, "mean_basin_volumes_Å3": {"Rb": 28.8, "Na": 9.6, "Np": 20.1, "Se": 39.5}}, "ground_state": {"method": "r²SCAN+rVV10", "program": "our DFT code", "energy_above_hull_meV_per_atom": 77, "magnetic_order": "antiferromagnetic"}, "run_times": {"this_property": ["Our DFT code, r²SCAN+rVV10 single point with Bader charges (16 atoms, 80 k-points, spin-polarised): 98 s on 16 vCPUs (Intel Xeon)."]}}